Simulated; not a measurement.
{"formula": "CaSc3Zr2N6", "space_group": "C2/m", "property": "relaxed structure and formation energy", "method": {"name": "r²SCAN", "program": "dft", "known_error": "On compounds other than oxides and halides in our tests, it missed measured formation enthalpies by 0.06 eV per atom and volumes by 1.6% on average. Its competing phases and elements may have used any of our builds. Put on one zero, their energies agreed within 0.13 meV per atom in nine of ten, but about one magnetic run in fifty ended in another state."}, "notes": ["A learned potential took the relaxation's first steps, and DFT finished it. No distortion of lower symmetry was looked for, except any that an order of spins or orbitals brings, so the crystal may be unstable against one.", "The hull is built from a list of measured and predicted phases of these elements, in the same method. Most of those were relaxed by a learned potential and then loosely by DFT, which in a few left the potential's cell as it was.", "In our tests the cohesive energies of 22 transition metals missed by 0.4 eV per atom on average, and a compound carries its elements' errors in proportion.", "The states at the Fermi level are averaged over about 0.1 eV.", "A label such as Sc1 counts that element's sites, in the structure's order.", "Our list of phases has no other structure of this formula, so none was compared."], "values": {"formation_energy_eV_per_atom": -1.979, "energy_above_hull_meV_per_atom": 52, "cohesive_energy_eV_per_atom": 6.5, "band_gap_eV": 0.0, "states_at_fermi_level_per_eV_per_atom": 0.14, "unenhanced_sommerfeld_coefficient_mJ_per_K2_per_mol_of_atoms": 0.33, "density_g_per_cm3": 5.07, "volume_Å3_per_atom": 12.04, "magnetic_order": "none", "dimensions_of_bonding": 3, "is_polar": false, "nearest_neighbours_Å": {"Zr–N": 2.19, "Sc–N": 2.21, "Ca–N": 2.38}, "neighbours": {"Ca": "6 N at 2.38 Å [CaN₆ octahedron, angles 86 to 94°]", "Sc1": "6 N (4 at 2.21 and 2 at 2.30 Å), 4 Zr at 3.21 Å, 6 Sc at 3.24 Å and 2 Ca at 3.25 Å [ScN₆ octahedron, angles 86 to 94°]", "Sc2": "6 N at 2.21 to 2.33 Å, 2 Ca at 3.22 Å, 6 Sc (4 at 3.24 and 2 at 3.26 Å) and 4 Zr (1 at 3.25, 1 at 3.26 and 2 at 3.27 Å) [ScN₆ octahedron, angles 88 to 95°]", "Zr": "6 N at 2.19 to 2.30 Å, 6 Sc at 3.21 to 3.27 Å, 2 Ca at 3.22 Å and 4 Zr (2 at 3.24 and 2 at 3.30 Å) [ZrN₆ octahedron, angles 87 to 95°]", "N1": "3 Zr (2 at 2.29 and 1 at 2.30 Å) and 3 Sc (1 at 2.30 and 2 at 2.31 Å)", "N2": "3 Sc (1 at 2.21 and 2 at 2.32 Å), 2 Zr at 2.27 Å and 1 Ca at 2.38 Å", "N3": "1 Zr at 2.19 Å, 3 Sc (2 at 2.21 and 1 at 2.33 Å) and 2 Ca at 2.38 Å"}, "shortest_distances_of_other_pairs_Å": {"Ca–Ca": 3.24}, "lowest_mixture_of_other_formulas": [{"formula": "Sc3ZrN4", "space_group": "Cmmm", "share_of_atoms": 0.667, "formation_energy_eV_per_atom": -2.163, "structure_is_from": "Alexandria"}, {"formula": "CaZrN2", "space_group": "R-3m", "share_of_atoms": 0.333, "formation_energy_eV_per_atom": -1.767, "structure_is_from": "the Materials Project"}], "energy_above_that_mixture_meV_per_atom": 52}, "structure": {"cell": {"a": 14.072, "b": 3.238, "c": 6.508, "beta": 102.97}, "sites": [["Ca", "2a", 0, 0, 0], ["Sc", "2c", 0, 0, 0.5], ["Sc", "4i", 0.3344, 0, 0.1662], ["Zr", "4i", 0.3359, 0, 0.6682], ["N", "4i", 0.1678, 0, 0.5824], ["N", "4i", 0.1732, 0, 0.0918], ["N", "4i", 0.4957, 0, 0.7298]], "relaxed_in": "r²SCAN", "before_relaxation": {"source": "a calculated one from the Alexandria database", "space_group": "C2/m", "cell": {"a": 14.149, "b": 3.255, "c": 6.541, "beta": 102.96}, "sites": [["Ca", "2a", 0, 0, 0], ["Sc", "2c", 0, 0, 0.5], ["Sc", "4i", 0.3343, 0, 0.1664], ["Zr", "4i", 0.3356, 0, 0.6679], ["N", "4i", 0.1674, 0, 0.5835], ["N", "4i", 0.1731, 0, 0.0907], ["N", "4i", 0.4962, 0, 0.7302]]}}, "notes_on_the_results": {"notes": ["Through its 6 N, Ca shares edges with 2 Ca, 6 Sc and 4 Zr, and corners with 6 Sc. Through its 6 N, Sc1 shares edges with 2 Ca, 6 Sc and 4 Zr, and corners with 4 Ca and 2 Zr. Through its 6 N, Sc2 shares edges with 2 Ca, 6 Sc and 4 Zr, and corners with 1 Ca and 5 Zr. Through its 6 N, Zr shares edges with 2 Ca, 6 Sc and 4 Zr, and corners with 6 Sc.", "The formation energy is relative to fcc Ca, hcp Sc (ferromagnetic in r²SCAN, unlike the real metal; the moments lower that metal by about 40 meV per Sc atom), ω-Zr (lower in r²SCAN than its usual form) and N₂ molecules.", "No lower state came from starting with parallel spins."]}, "run_times": {"relaxation_and_ground_state": ["The learned potential PET-MAD, first guess at the structure, which DFT may not use (12 atoms): 10 s on 4 vCPUs (AMD EPYC).", "r²SCAN single point, 2 runs (12 atoms): 12 s (240 k-points, light settings) and 14 s (80 k-points, spin-polarised) on 4 vCPUs.", "r²SCAN single point, 3 runs (12 atoms): from 7 s (240 k-points, spin-polarised, light settings) to 10 s (648 k-points) on 16 vCPUs (AMD EPYC), summing to 25 s.", "r²SCAN relaxation (12 atoms, 288 k-points, 6 steps): 16 s on 16 vCPUs (AMD EPYC).", "r²SCAN single point with band energies (12 atoms, 288 k-points, bands at 404 k-points): 10 s on 16 vCPUs (AMD EPYC).", "Together these used 16 vCPU-minutes."]}}